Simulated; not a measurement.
{"formula": "SiC", "crystal": "3C-SiC", "space_group": "F-43m", "property": "how much a point defect lowers the lattice thermal conductivity", "of": {"defect": "Mg on Si's site", "site": "4a (0, 0, 0)", "charge": -2, "unpaired_electrons": 0, "guest's_distance_from_that_site_in_r²SCAN_Å": 0.0, "masses_amu": {"Mg": 24.3, "Si": 28.1}, "1e20_per_cm3_as_percent_of_the_atoms": 0.1}, "series": ["Defects on Si's site in 3C-SiC, at a charge of −2, as scatterers of heat", "Mg on Si's site in 3C-SiC, at each charge, as a scatterer of heat", "Mg on Si's site in different crystals, at a charge of −2, as a scatterer of heat"], "method": {"programs": "VASP 6.6.1 for the forces, phono3py 4.13 for three-phonon scattering and the Boltzmann equation, FourPhonon 1.3 for four-phonon scattering, and our own scripts for the sum over the three lowest branches, isotope scattering (by Tamura's formula), relaxations, force constants and T-matrix", "steps": ["The defect's spin and starting structure were taken from a separate search of ours in VASP, among several structures. By that search's energies in r²SCAN, set against HSE06's band edges, this is its stable charge for Fermi levels from 1.38 to 2.23 eV above the valence-band top, in a gap of 2.23 eV.", "It was relaxed in r²SCAN in supercells of 64 and 216 sites, and from r²SCAN's structure in HSE06 and in PBEsol in 64, each at that method's own lattice constants, in a uniform background charge. Since one k-point can distort a defect in the small supercell, r²SCAN relaxed it there with 4 symmetric ones, and the force that one alone then leaves was taken out of the other two methods' relaxations. Its distances and stretching constants are given for the large supercell in r²SCAN, and for the small one in the other two.", "In each of those, force constants were calculated for the guest and its first neighbours, and for any far-moved or spin-bearing atoms and their neighbours, by moves of ±0.02 Å, with symmetry used for equivalent atoms. In r²SCAN's small supercell that was done for the nearest 17 atoms, out to about the second neighbours, and every method takes the outer ones' part from there. HSE06 and PBEsol take the change from the small supercell to the large one from r²SCAN. Further out, to about 8 Å, the change in the force constants comes from the defect's strain and the pure crystal's third-order constants.", "Each phonon's rate of scattering is the T-matrix's, which holds to all orders for one defect in an endless crystal (after Mingo and others, 2010). It's averaged over the defect's orientations, multiplied by the concentration, and added to the phonon's other rates. A rate that is given for a frequency is a weighted mean over the phonons within about 12% of it, each scaled to it as the fourth power (or within about 20% and as the square, for the pure crystal's). So near a sharp resonance it can be far from the rate at that very frequency. Mass and bonds interfere, so their separate parts don't add up to the whole. A resonance here is a frequency at which one scattering channel's phase shift rises through an odd multiple of π/2, where that channel scatters as strongly as it can. It may be sharp or very broad, and is counted only if the shift goes on by at least 0.1π before it falls back. The shifts are found with the crystal's spectrum smoothed over about 0.2% of its highest frequency, so a resonance that needs a sharper feature of that spectrum, such as a flat band's edge, isn't counted. In 200 tests on coarser grids of frequencies and wavevectors, 96% gave the same result within 3%. In the others the lowest resonance moved by up to 60%, or was found on only one grid.", "The pure crystal was relaxed in each method, at 0 K and with no thermal expansion. HSE06's was relaxed in r²SCAN with the hybrid's change in the forces and stress added, as found in a supercell of 64 atoms.", "Its harmonic force constants come from moving each atom by ±0.02 Å, in r²SCAN in a supercell of 216 atoms. HSE06's and PBEsol's are those, plus the method's own difference from r²SCAN in 64 atoms. Each supercell has one k-point, away from Γ, and a cutoff of 420 eV. The dipoles' long-range part has VASP's Born charges in PBEsol, and the electronic permittivity in r²SCAN from our DFT code. It's multiplied by 1.02 in HSE06 and 0.92 in PBEsol, as fitted to their distant force constants.", "Its third- and fourth-order constants were fitted to the forces in small, randomly shaken supercells, in r²SCAN and in PBEsol. HSE06 has no fit of its own. It takes r²SCAN's, with the third order multiplied by 1.02, the ratio of the two methods' cubic forces in one shaken supercell.", "The conductivity is the lattice's alone, with three-phonon, four-phonon and natural isotope scattering, and is a mean over directions unless one is named. Relaxation times were summed over a mesh of 29,791 wavevectors, except in the three lowest branches, which our own script summed over 6,000 distinct ones that crowd towards Γ. There the three- and four-phonon rates are interpolated, with the three-phonon ones near Γ calculated on meshes two and four times as fine. For longer waves than were calculated, both are taken to fall as the square of the frequency. What the full solution of the Boltzmann equation adds to the relaxation times' result was taken from a mesh of 9,261 wavevectors, and the tunnelling between branches was added."], "known_error": "This method missed our pass mark against measurements at 300 K. For 11 impurities that give few free carriers, r²SCAN's added thermal resistivity is typically off by a factor of 1.6, either way, where the mark was 1.5. The worst three are off by 2.5 to 3, and the conductivity itself typically by 22%. Of 21 pairs of their samples that differ clearly, 15 are in the right order. A twelfth impurity gave no result. It's much worse for dopants that give free carriers. For five in Si, 3C-SiC and GaN, the measured added resistivity is typically four times r²SCAN's, and can be far more, probably because the carriers' own scattering is left out. So these values aren't those of a crystal with that many free carriers. The change in the force constants is cut off beyond the nearest atoms, in every method alike. Against r²SCAN's own forces for a frozen sound wave, on ten dopants, that put the bonds' part of the scattering off by about 10% in the middle of the acoustic band, and by a typical factor of 1.5 (2.7 at worst) at the lowest frequencies tested, either way. Against published calculations of 12 defects, r²SCAN's added resistivity is within 40% for nine. For three shallow dopants it's about two to four times smaller than theirs, which we haven't explained."}, "results": {"r²SCAN": {"mean_conductivity_at_300_K_without_free_carriers_W_per_m_K": {"pure": 477, "1e17 per cm³": 477, "1e18 per cm³": 472, "1e19 per cm³": 437, "1e20 per cm³": 315, "1e21 per cm³": 163}, "defects_per_cm3_that_lower_it_by": {"a tenth": 1.3e+19, "half": 3e+20}, "with_1e20_defects_per_cm3": {"fall_at_300_K_percent": 34, "added_thermal_resistivity_at_300_K_m_K_per_kW": 1.1, "conductivity_at_300_K_with_part_of_the_scattering_W_per_m_K": {"the change of mass alone": 468, "the change of the bonds alone": 300}, "other_conductivities_W_per_m_K": {"at 200 K": {"pure": 921, "with_defects": 537}, "at 400 K": {"pure": 317, "with_defects": 226}, "at 600 K": {"pure": 190, "with_defects": 148}, "with boundaries that limit free paths to 20 nm, at 300 K": {"pure": 37.9, "with_defects": 32.3}, "with boundaries that limit free paths to 100 nm, at 300 K": {"pure": 115, "with_defects": 79.5}, "with boundaries that limit free paths to 1000 nm, at 300 K": {"pure": 282, "with_defects": 167}}, "below_which_half_of_the_heat_is_carried_by_relaxation_times_at_300_K": {"frequency_THz": {"pure": 5.7}, "free_path_nm": {"pure": 470}}, "mean_scattering_rates_of_phonons_at_300_K_per_ns": {"2 THz": {"by_the_defects": 0.062, "by_their_mass_alone": 0.0012, "by_their_bonds_alone": 0.063, "in_the_pure_crystal": 1.9}, "3 THz": {"by_the_defects": 0.3, "by_their_mass_alone": 0.0064, "by_their_bonds_alone": 0.32, "in_the_pure_crystal": 9.2}, "4 THz": {"by_the_defects": 1.1, "by_their_mass_alone": 0.022, "by_their_bonds_alone": 1.2, "in_the_pure_crystal": 8.1}, "6 THz": {"by_the_defects": 12, "by_their_mass_alone": 0.14, "by_their_bonds_alone": 18, "in_the_pure_crystal": 25}, "8 THz": {"by_the_defects": 94, "by_their_mass_alone": 0.76, "by_their_bonds_alone": 130, "in_the_pure_crystal": 28}, "12 THz": {"by_the_defects": 54, "by_their_mass_alone": 4.9, "by_their_bonds_alone": 62, "in_the_pure_crystal": 100}}}, "lowest_resonance": "none up to 13 THz, below which over 90% of the pure crystal's heat is carried", "the_guest's_neighbours": [{"to": "4 C", "distance_Å": 2.08, "stretching_constant_eV_per_Å2": 7.4}], "Si's_neighbours_in_the_pure_crystal": [{"to": "4 C", "distance_Å": 1.89, "stretching_constant_eV_per_Å2": 10.0}], "principal_stiffnesses_against_moving_that_atom_alone_eV_per_Å2": {"Mg": [14.9, 14.9, 14.9], "Si in the pure crystal": [26.3, 26.3, 26.3]}}, "HSE06": {"mean_conductivity_at_300_K_without_free_carriers_W_per_m_K": {"pure": 517, "1e17 per cm³": 516, "1e18 per cm³": 511, "1e19 per cm³": 471, "1e20 per cm³": 331, "1e21 per cm³": 166}, "defects_per_cm3_that_lower_it_by": {"a tenth": 1.2e+19, "half": 2.6e+20}, "with_1e20_defects_per_cm3": {"fall_at_300_K_percent": 36, "added_thermal_resistivity_at_300_K_m_K_per_kW": 1.1, "conductivity_at_300_K_with_part_of_the_scattering_W_per_m_K": {"the change of mass alone": 506, "the change of the bonds alone": 315}, "other_conductivities_W_per_m_K": {"at 200 K": {"pure": 986, "with_defects": 556}, "at 400 K": {"pure": 344, "with_defects": 240}, "at 600 K": {"pure": 207, "with_defects": 158}, "with boundaries that limit free paths to 20 nm, at 300 K": {"pure": 39.1, "with_defects": 33.1}, "with boundaries that limit free paths to 100 nm, at 300 K": {"pure": 121, "with_defects": 82.4}, "with boundaries that limit free paths to 1000 nm, at 300 K": {"pure": 305, "with_defects": 175}}, "below_which_half_of_the_heat_is_carried_by_relaxation_times_at_300_K": {"frequency_THz": {"pure": 5.8}, "free_path_nm": {"pure": 510}}, "mean_scattering_rates_of_phonons_at_300_K_per_ns": {"2 THz": {"by_the_defects": 0.068, "by_their_mass_alone": 0.0012, "by_their_bonds_alone": 0.069, "in_the_pure_crystal": 1.9}, "3 THz": {"by_the_defects": 0.33, "by_their_mass_alone": 0.0064, "by_their_bonds_alone": 0.35, "in_the_pure_crystal": 8.5}, "4 THz": {"by_the_defects": 1.2, "by_their_mass_alone": 0.022, "by_their_bonds_alone": 1.3, "in_the_pure_crystal": 7.4}, "6 THz": {"by_the_defects": 13, "by_their_mass_alone": 0.14, "by_their_bonds_alone": 19, "in_the_pure_crystal": 22}, "8 THz": {"by_the_defects": 98, "by_their_mass_alone": 0.77, "by_their_bonds_alone": 130, "in_the_pure_crystal": 28}, "12 THz": {"by_the_defects": 55, "by_their_mass_alone": 4.7, "by_their_bonds_alone": 62, "in_the_pure_crystal": 91}}}, "lowest_resonance": "none up to 13 THz, below which over 90% of the pure crystal's heat is carried", "the_guest's_neighbours": [{"to": "4 C", "distance_Å": 2.06, "stretching_constant_eV_per_Å2": 7.8}], "Si's_neighbours_in_the_pure_crystal": [{"to": "4 C", "distance_Å": 1.88, "stretching_constant_eV_per_Å2": 10.5}], "principal_stiffnesses_against_moving_that_atom_alone_eV_per_Å2": {"Mg": [14.9, 14.9, 14.9], "Si in the pure crystal": [27.0, 27.0, 27.0]}}, "PBEsol": {"mean_conductivity_at_300_K_without_free_carriers_W_per_m_K": {"pure": 463, "1e17 per cm³": 462, "1e18 per cm³": 458, "1e19 per cm³": 425, "1e20 per cm³": 300, "1e21 per cm³": 148}, "defects_per_cm3_that_lower_it_by": {"a tenth": 1.3e+19, "half": 2.6e+20}, "with_1e20_defects_per_cm3": {"fall_at_300_K_percent": 35, "added_thermal_resistivity_at_300_K_m_K_per_kW": 1.2, "conductivity_at_300_K_with_part_of_the_scattering_W_per_m_K": {"the change of mass alone": 454, "the change of the bonds alone": 285}, "other_conductivities_W_per_m_K": {"at 200 K": {"pure": 892, "with_defects": 506}, "at 400 K": {"pure": 306, "with_defects": 216}, "at 600 K": {"pure": 182, "with_defects": 142}, "with boundaries that limit free paths to 20 nm, at 300 K": {"pure": 37.5, "with_defects": 31.8}, "with boundaries that limit free paths to 100 nm, at 300 K": {"pure": 113, "with_defects": 77.9}, "with boundaries that limit free paths to 1000 nm, at 300 K": {"pure": 279, "with_defects": 164}}, "below_which_half_of_the_heat_is_carried_by_relaxation_times_at_300_K": {"frequency_THz": {"pure": 5.5}, "free_path_nm": {"pure": 510}}, "mean_scattering_rates_of_phonons_at_300_K_per_ns": {"2 THz": {"by_the_defects": 0.08, "by_their_mass_alone": 0.0014, "by_their_bonds_alone": 0.082, "in_the_pure_crystal": 2.6}, "3 THz": {"by_the_defects": 0.39, "by_their_mass_alone": 0.0075, "by_their_bonds_alone": 0.42, "in_the_pure_crystal": 8.7}, "4 THz": {"by_the_defects": 1.4, "by_their_mass_alone": 0.026, "by_their_bonds_alone": 1.7, "in_the_pure_crystal": 7.2}, "6 THz": {"by_the_defects": 19, "by_their_mass_alone": 0.18, "by_their_bonds_alone": 31, "in_the_pure_crystal": 25}, "8 THz": {"by_the_defects": 100, "by_their_mass_alone": 1.0, "by_their_bonds_alone": 120, "in_the_pure_crystal": 32}, "12 THz": {"by_the_defects": 51, "by_their_mass_alone": 4.1, "by_their_bonds_alone": 60, "in_the_pure_crystal": 100}}}, "lowest_resonance": "none up to 13 THz, below which over 90% of the pure crystal's heat is carried", "the_guest's_neighbours": [{"to": "4 C", "distance_Å": 2.07, "stretching_constant_eV_per_Å2": 7.5}], "Si's_neighbours_in_the_pure_crystal": [{"to": "4 C", "distance_Å": 1.89, "stretching_constant_eV_per_Å2": 10.1}], "principal_stiffnesses_against_moving_that_atom_alone_eV_per_Å2": {"Mg": [14.1, 14.1, 14.1], "Si in the pure crystal": [25.2, 25.2, 25.2]}}}, "agreement": "At 300 K, 1e20 of these defects per cm³ lower the mean conductivity by 34% in r²SCAN, 36% in HSE06 and 35% in PBEsol. So the methods agree closely on the added resistivity, whose largest value is 1.08 times the smallest. Beside that of the Si that it replaces, the guest's mean stiffness is 43% lower in r²SCAN, 45% lower in HSE06 and 44% lower in PBEsol. In every method the change of the bonds alone scatters more than that of mass. None of them has a resonance in the range that was searched.", "structure": {"host": {"cell_in_Å": {"r²SCAN": {"a": 4.354}, "HSE06": {"a": 4.344}, "PBEsol": {"a": 4.358}}, "sites_in_r²SCAN": [["Si", "4a", 0.0, 0.0, 0.0], ["C", "4c", 0.25, 0.25, 0.25]], "starting_structure": "a measured one from the Crystallography Open Database"}, "the_guest's_place_in_r²SCAN_as_fractions_of_the_cell": [0.0, 0.0, 0.0], "nearby_atoms_in_r²SCAN_in_Å_from_the_guest_with_x_along_a_and_y_in_the_plane_of_a_and_b": [["Mg", 0.0, 0.0, 0.0], ["C", 1.2, 1.2, 1.2], ["C", -1.2, -1.2, 1.2], ["C", -1.2, 1.2, -1.2], ["C", 1.2, -1.2, -1.2], ["Si", 2.18, 2.18, 0.03], ["Si", -2.18, -2.18, 0.03], ["Si", -2.18, 0.03, -2.18], ["Si", -0.03, 2.18, -2.18], ["Si", 2.18, 0.03, 2.18], ["Si", -0.03, -2.18, 2.18], ["Si", 2.18, -2.18, -0.03], ["Si", 0.03, -2.18, -2.18], ["Si", 2.18, -0.03, -2.18], ["Si", -2.18, 2.18, -0.03], ["Si", -2.18, -0.03, 2.18], ["Si", 0.03, 2.18, 2.18]]}, "notes": {"on all the methods": ["These values are for this defect alone, spread at random, with no clusters or precipitates. The higher concentrations may be far more than the crystal can dissolve.", "A charged defect comes with free carriers or with other defects that balance its charge, and their own scattering is left out, as is any heat that carriers conduct. For a shallow dopant, the free carriers can scatter more than the dopant does.", "The charge's pull on the ions is included only within the supercell. In 16 tests in r²SCAN, carrying it on to 11 Å by Coulomb's law typically raised the added resistivity by about 10% (from −4 to +21%), so it's probably a little low here, unless other charges screen that pull. The rates at the lowest frequencies typically rose by half, and at most nearly threefold, while some others fell. In 56 more tests it moved the lowest resonance by over 10% in about a tenth, and at most by a factor of two.", "Spin–orbit coupling is left out.", "In r²SCAN, the added resistivity at 1e20 per cm³ changes by 3.6% without the finest mesh of wavevectors, by relaxation times, and by 1.5% if the second neighbours' own force constants come from the strain alone.", "The pure crystal's own force constants and scattering rates were calculated once beforehand, in 93 core-hours, which the runs below leave out.", "VASP prints its BRMIX warning once in a charged cell's first, rough run, since that starts from neutral atoms' density. That one is harmless."]}, "run_times": ["r²SCAN relaxation in VASP, 2 runs (64 to 216 atoms): 126 to 541 s each on 32 vCPUs (AMD EPYC, Intel Xeon).", "r²SCAN relaxation in VASP (64 atoms): 32 s on 16 vCPUs (Intel Xeon).", "r²SCAN force constants in VASP (64 atoms): 448 s on 16 vCPUs (AMD EPYC).", "the change in the force constants, and the supercell's stability, 4 runs: 2 to 3 s each on 4 vCPUs (AMD EPYC).", "r²SCAN force constants in VASP, 2 runs (216 atoms): 586 to 962 s each on 32 vCPUs (AMD EPYC, Intel Xeon).", "the T-matrix, and the Boltzmann equation in phono3py, 3 runs: 307 to 456 s each on 16 vCPUs (AMD EPYC, Intel Xeon).", "the scattering's phase shifts, for any resonances, 3 runs: 72 to 105 s each on 16 vCPUs (AMD EPYC).", "HSE06 relaxation in VASP (64 atoms): 106 s on 16 vCPUs (Intel Xeon).", "HSE06 force constants in VASP (64 atoms): 687 s on 16 vCPUs (AMD EPYC).", "PBEsol relaxation in VASP (64 atoms): 35 s on 16 vCPUs (AMD EPYC).", "PBEsol force constants in VASP (64 atoms): 104 s on 16 vCPUs (Intel Xeon)."]}